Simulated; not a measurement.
{"material": "amorphous Si₈₂La₁₃Sr₅ oxynitride with 66% N", "family": "silicate glasses and oxynitrides", "design": {"base": "Si", "second": "La", "second_percent": 13, "third": "Sr", "third_percent": 5, "fourth": null, "fourth_percent": 0, "nitrogen": 66}, "nominal_atomic_percent": {"La": 5.38, "N": 38.7, "O": 19.93, "Si": 33.92, "Sr": 2.07}, "method": "One cell of this glass, which learned potentials quenched from the melt and DFT then relaxed. One cell's values scatter about the glass's. Springs kept the hot anions from pairing. So fast a quench leaves more disorder than a real glass has, and the composition may really crystallise or unmix. VASP then calculated the cells in r²SCAN+rVV10 at one k-point, without spin. A cell counts as relaxed if no force is over 0.15 eV/Å. A learned potential proposes how the ions follow a strain or a field, and directions in which it slides are pinned. That can leave one cell's modulus a fifth too high. The moduli are Voigt's averages, an upper bound. Neighbours are counted within 1.32 times the cation's usual distance to its three nearest anions, and their means are over the cations. The mean bond length averages each kind of bond's median. The formation energy is from the elements' crystals and molecules, whose runs had their own cutoff and k-meshes, with no correction. The electrons' responses are plain r²SCAN's. The spectrum is of independent electrons on a finer mesh, with the empty bands raised by HSE06's shift. Tauc's line is fitted where α is 30,000 to 200,000 per cm, and no gap is given where it ends well below the cells' lowest transitions. The index is at 633 nm, from ε∞ in a finite field, with that spectrum's dispersion.", "check_against_measurements": {"summary": "Against measurements on dense films and bulk glasses of oxides and oxynitrides, this method's mean error, and its root-mean-square error in a change, were: density 1% low and 5% (45 cases); Young's modulus 18% low and 21% (29 cases); index 1% high and 3% (34 cases); dielectric constant κ 3% low and 37% (76 cases); Tauc gap 13% low and 23% (31 cases, and 1 with no value). Over amorphous materials of all sorts, they were 1% high and 2% for 50 bond lengths, and 1% high and 13% for 53 coordination numbers. No formation energy or thermal conductivity was compared.", "properties": {"density": {"bar": "met", "least_change_taken_as_resolved": "12%"}, "Young's modulus": {"bar": "missed, with an error in a change of 21% (23% among films), against a bar of 11% and 64% for predicting no change", "least_change_taken_as_resolved": "26%"}, "refractive index": {"bar": "missed, with an error in a change of 4.1% among films, against a bar of 3.5% and 19% for predicting no change", "least_change_taken_as_resolved": "7%"}, "dielectric constant κ": {"bar": "missed, with an error in a change of 37% (45% among films), against a bar of 15% and 90% for predicting no change", "least_change_taken_as_resolved": "45%"}, "Tauc gap": {"bar": "missed, with an error in a change of 23%, against a bar of 9% and 39% for predicting no change", "least_change_taken_as_resolved": "26%"}, "mean bond length": {"bar": "missed, with an error in a change of 2.7% among films, against a bar of 2% and 22% for predicting no change", "least_change_taken_as_resolved": "4%"}, "mean coordination number": {"bar": "missed, with an error in a change of 13% (15% among films), against a bar of 10% and 69% for predicting no change", "least_change_taken_as_resolved": "17%"}}}, "atoms_in_the_cell": {"La": 6, "N": 40, "O": 21, "Si": 35, "Sr": 2}, "density_g_per_cm3": 3.628, "youngs_modulus_gpa": 155.549, "mean_coordination": 4.535, "mean_bond_length_angstrom": 1.981, "formation_energy_ev_per_atom": -1.822, "static_dielectric_constant": 9.946, "refractive_index": 1.952, "tauc_gap_ev": 4.508, "bulk_modulus_gpa": 101.425, "shear_modulus_gpa": 62.5, "electronic_dielectric_constant": 3.706, "hse06_gap_between_levels_at_gamma_ev": 4.264, "failures": [], "structure_from_the_learned_potential": {"cubic_cell_side_angstrom": 10.986, "positions_angstrom": {"La": [[10.566, 4.882, 2.502], [5.936, 9.639, 4.563], [2.56, 6.659, 1.366], [9.705, 6.023, 9.082], [5.821, 4.1, 0.059], [3.405, 4.219, 4.084]], "N": [[1.941, 0.113, 6.968], [1.427, 6.929, 6.404], [2.828, 9.112, 2.152], [4.854, 10.931, 0.961], [7.037, 7.524, 10.688], [1.968, 5.979, 9.09], [5.489, 1.82, 9.749], [5.734, 7.819, 8.275], [0.304, 6.714, 1.1], [1.896, 4.327, 2.299], [2.95, 8.497, 8.256], [7.096, 7.131, 4.225], [4.172, 7.886, 5.774], [7.967, 6.487, 6.992], [3.625, 1.945, 7.199], [8.472, 5.109, 0.006], [4.892, 10.273, 7.112], [7.442, 3.247, 7.794], [6.194, 10.052, 9.65], [8.454, 9.554, 3.81], [0.057, 0.92, 10.905], [9.982, 9.251, 0.225], [8.793, 7.426, 1.911], [5.56, 8.482, 2.406], [10.79, 0.242, 4.795], [4.49, 4.345, 8.676], [1.939, 9.426, 4.889], [1.679, 7.223, 3.87], [3.535, 10.946, 9.377], [10.965, 9.123, 2.806], [9.663, 2.937, 1.315], [6.537, 5.72, 1.828], [2.763, 4.378, 6.443], [4.194, 8.531, 10.782], [9.616, 6.808, 4.587], [7.504, 0.743, 8.023], [10.276, 3.366, 9.646], [10.864, 4.746, 7.35], [1.103, 2.36, 8.373], [9.86, 2.097, 6.795]], "O": [[8.787, 8.427, 8.448], [7.665, 4.591, 5.186], [0.698, 5.095, 4.885], [4.444, 6.082, 3.391], [3.498, 2.16, 2.185], [5.966, 2.417, 1.656], [0.956, 1.751, 2.258], [7.213, 9.361, 6.837], [7.861, 2.513, 10.332], [0.241, 7.877, 8.603], [10.715, 9.325, 6.544], [5.406, 0.682, 3.514], [1.202, 2.362, 5.622], [7.335, 2.107, 5.587], [9.968, 2.855, 4.125], [1.883, 2.844, 10.982], [10.568, 10.421, 8.868], [1.547, 9.496, 10.444], [5.269, 3.824, 6.077], [9.562, 0.488, 2.348], [3.76, 5.185, 0.018]], "Si": [[10.239, 9.089, 8.063], [0.887, 10.316, 5.854], [1.618, 8.935, 3.253], [1.719, 7.308, 8.139], [5.785, 8.316, 9.955], [8.548, 7.871, 3.552], [0.682, 2.284, 10.021], [4.343, 9.269, 1.466], [10.646, 3.2, 7.94], [3.323, 5.161, 9.466], [1.27, 5.061, 6.478], [10.646, 1.926, 5.199], [2.585, 7.854, 5.289], [6.856, 3.62, 6.228], [6.46, 10.387, 7.955], [9.057, 3.515, 10.855], [4.427, 8.496, 7.31], [5.835, 6.811, 2.921], [7.393, 7.89, 7.618], [4.908, 1.268, 2.093], [9.95, 10.325, 3.524], [0.336, 6.715, 4.879], [4.044, 3.629, 7.244], [0.059, 10.243, 10.444], [10.378, 8.095, 1.367], [1.922, 1.829, 6.999], [7.703, 6.462, 0.847], [10.536, 1.497, 1.475], [8.053, 6.202, 5.363], [3.573, 0.269, 7.664], [2.066, 2.806, 1.649], [8.223, 1.847, 6.968], [5.016, 0.298, 10.23], [6.95, 2.073, 9.037], [3.001, 9.372, 9.776]], "Sr": [[7.693, 9.777, 0.919], [7.804, 2.417, 3.188]]}}, "structure_relaxed_by_dft": {"cubic_cell_side_angstrom": 10.974, "positions_angstrom": {"La": [[10.512, 4.808, 2.601], [5.941, 9.639, 4.584], [2.56, 6.629, 1.367], [10.311, 6.106, 9.678], [5.869, 4.12, 10.969], [3.401, 4.228, 4.098]], "N": [[1.95, 0.11, 6.95], [1.467, 6.935, 6.389], [2.783, 9.087, 2.115], [4.816, 10.951, 0.953], [7.026, 7.551, 10.707], [2.007, 6.068, 9.16], [5.5, 1.83, 9.721], [5.71, 7.79, 8.306], [0.262, 6.697, 0.991], [1.855, 4.293, 2.319], [2.992, 8.521, 8.226], [7.046, 7.133, 4.159], [4.185, 7.89, 5.747], [7.633, 6.314, 6.888], [3.627, 1.953, 7.173], [8.491, 5.118, 0.055], [4.936, 10.255, 7.098], [7.416, 3.236, 7.765], [6.198, 10.049, 9.659], [8.424, 9.559, 3.818], [0.002, 0.895, 10.863], [9.95, 9.18, 0.173], [8.788, 7.423, 1.927], [5.526, 8.516, 2.397], [10.77, 0.257, 4.794], [4.488, 4.358, 8.664], [1.952, 9.433, 4.855], [1.619, 7.218, 3.851], [3.55, 10.948, 9.346], [10.925, 9.12, 2.794], [9.638, 2.921, 1.334], [6.487, 5.739, 1.804], [2.772, 4.405, 6.432], [4.166, 8.54, 10.773], [9.567, 6.819, 4.61], [7.532, 0.72, 8.005], [10.32, 3.395, 9.697], [10.914, 4.845, 7.469], [1.097, 2.37, 8.363], [9.855, 2.177, 6.791]], "O": [[8.865, 8.139, 8.356], [7.64, 4.533, 5.025], [0.64, 5.091, 4.922], [4.366, 6.121, 3.332], [3.472, 2.131, 2.262], [5.919, 2.47, 1.644], [0.939, 1.69, 2.246], [7.257, 9.266, 6.903], [7.874, 2.523, 10.296], [0.346, 7.941, 8.551], [10.698, 9.28, 6.475], [5.47, 0.677, 3.482], [1.21, 2.379, 5.618], [7.338, 2.097, 5.567], [9.969, 2.852, 4.101], [1.908, 2.769, 0.018], [10.43, 10.361, 8.809], [1.517, 9.532, 10.366], [5.265, 3.823, 6.045], [9.519, 0.475, 2.339], [3.784, 5.18, 0.04]], "Si": [[10.202, 9.006, 7.987], [0.894, 10.307, 5.832], [1.591, 8.927, 3.236], [1.792, 7.339, 8.092], [5.77, 8.32, 9.965], [8.516, 7.876, 3.565], [0.694, 2.252, 10.007], [4.306, 9.286, 1.449], [10.638, 3.279, 7.963], [3.347, 5.182, 9.472], [1.269, 5.067, 6.495], [10.638, 1.944, 5.211], [2.596, 7.852, 5.258], [6.865, 3.66, 6.199], [6.502, 10.34, 7.961], [9.052, 3.521, 10.854], [4.46, 8.481, 7.291], [5.785, 6.841, 2.882], [7.368, 7.728, 7.64], [4.903, 1.282, 2.088], [9.918, 10.322, 3.537], [0.299, 6.727, 4.908], [4.048, 3.638, 7.224], [0.001, 10.215, 10.372], [10.347, 8.095, 1.379], [1.922, 1.826, 6.997], [7.684, 6.473, 0.86], [10.501, 1.473, 1.457], [7.944, 6.162, 5.301], [3.601, 0.272, 7.635], [2.052, 2.761, 1.673], [8.221, 1.859, 6.955], [5.017, 0.316, 10.209], [6.957, 2.06, 9.001], [2.994, 9.387, 9.749]], "Sr": [[7.665, 9.784, 0.944], [7.765, 2.39, 3.185]]}}, "run_times": ["melt and quench on the learned potential PET-MAD-S 1.6 (with VASP's single points, to correct its pressure), 6 runs (97 to 104 atoms): 5,416 to 6,244 s each on 4 vCPUs (AMD EPYC).", "r²SCAN+rVV10 relaxation in VASP, 6 runs (97 to 104 atoms): 284 to 1,368 s each on 16 vCPUs (AMD EPYC, Intel Xeon).", "r²SCAN response to a field in VASP, 4 runs (97 to 104 atoms): 1,007 to 2,039 s each on 16 vCPUs (AMD EPYC, Intel Xeon).", "r²SCAN+rVV10 force constants in VASP, 4 runs (97 to 104 atoms): 597 to 833 s each on 16 vCPUs (AMD EPYC).", "r²SCAN+rVV10 elastic constants in VASP, 6 runs (97 to 104 atoms): 666 to 1,112 s each on 16 vCPUs (AMD EPYC, Intel Xeon).", "HSE06 levels in VASP, 4 runs (97 to 104 atoms): 154 to 226 s each on 16 vCPUs (AMD EPYC).", "r²SCAN optical spectrum in VASP, 4 runs (97 to 104 atoms): 567 to 1,106 s each on 16 vCPUs (AMD EPYC, Intel Xeon)."]}